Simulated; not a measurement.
{"defect": "interstitial H", "place": "2.8 Å into the amorphous SiO₂ from interface 2, relaxed Si₀.₂₅Ge₀.₇₅(001) under SiO₂", "stack": "SiO₂ on relaxed Si₀.₂₅Ge₀.₇₅(001)", "series": ["interstitial H in a stack of SiO₂ on relaxed Si₀.₂₅Ge₀.₇₅(001), by its depth at interface 2, relaxed Si₀.₂₅Ge₀.₇₅(001) under SiO₂"], "model": "The clean cell has 212 atoms and is 11.2 × 11.2 Å in the plane. It repeats 18 Å of Si₀.₂₅Ge₀.₇₅ and 12 Å of amorphous SiO₂, with no vacuum. In the plane the Si₀.₂₅Ge₀.₇₅ has r²SCAN's lattice constant (a = 5.611 Å). The alloy is ordered, but its atoms that bond to the film's anions are all Si, and those that bear H are Ge. Its band edges are those of a 16-atom cell of another order, which in r²SCAN lay within 0.06 eV (about 10% of the gap) of the mean of six random 64-atom ones. The film is one small, fully bonded network of about 2.2 g/cm³, which stands in for the glass. The channel's atoms with one, two and three bonds to O number 5, 2 and 1 at interface 1, and 4, 3 and 2 at interface 2. The cell has the bonds of a model of SiO₂ on relaxed Si₀.₅Ge₀.₅(001). That is one of 48 networks that were annealed by switching bonds under a model of springs, with four H atoms on chosen sorts of site. The learned potential PET-MAD relaxed the lowest, and r²SCAN chose among eight for a low energy, a clean gap, a small field in the channel and a usual density. The cell was aged until 47 anneals and pushes with PET-MAD proposed nothing that r²SCAN put 0.01 eV lower. r²SCAN then relaxed its atoms and its period. A real interface has many local structures, and this is only one. The alloy's order has two planes of pure Ge and two of half Ge in turn, which a trend with depth will follow.", "method": "Plane-wave PAW DFT in our DFT code, with waves that fade out about a cutoff of 510 eV and end at 561, the one k-point (¼, ¼, ¼) and 0.01 eV of Gaussian smearing. The meta-GGA r²SCAN and the screened hybrid HSE06 each relaxed all the atoms, at a fixed lattice. The learned potential PET-MAD, which knows no charge, relaxed 144 starts near this site and proposed 32 forms. Rough neutral single points, and then the relaxed states' orbitals, suggested which charges could be stable with the Fermi level between about -1.6 and 2.5 eV on HSE06's scale below. No charge past ±4 was tried, nor past ±2 in a cell that differs from the clean one only by an O atom or an added H. r²SCAN relaxed the likeliest forms, and some that were built by rule, with the charge +1, 0 or −1. In each charge that it held, it also relaxed any new form among the lowest two that another learned potential found from those forms and 32 or more distortions. That search had two rounds, whose starts and forms are counted together, repeats included. The second had more and other distortions, and handed up to twice as many forms to r²SCAN. HSE06 relaxed the lowest of them and further starts, with the charge +1, 0 or −1. Each charge's lowest state was then solved again, in every functional, with a free spin and a search for lower electronic states. A charge counts only if it stays at the defect. Its periodic images are removed by this study's own solution of Komsa and Pasquarello's model, with a Gaussian charge and a fitted dipole between layers of calculated permittivity, lined up at the far atoms. As a check, HSE06 relaxed each state again in a cell of twice the area, without that search. A layer's band edges are calculated apart, in the same functional on a k-mesh, and lined up by the potential at its inner atoms. They are the bulk material's, and lack a thin layer's confinement, though a monolayer's are those of the lone sheet. A crystal's have r²SCAN's shift from spin–orbit coupling, which nothing else has, and a glass's lie in the tails of its bands. No energy has vibrations or temperature.", "known_errors": "Against 10 measured levels of dangling bonds at Si and SiC under SiO₂, HSE06 was 0.58 eV off on average (28% of the gap). That failed our check, as it did no better between like cases than predicting no change. On Si its +1/0 levels were on average 0.31 eV too low (28%), and its 0/−1 levels 0.13 eV too high (12%). On SiC those of a C adatom over a second-layer C, which may not be the measured centre, were 2.01 eV too high (62%). Against 46 measured levels of main-group defects in bulk crystals, placed in the middle of such stacks' channels, HSE06 gave a value for 43, and was 0.13 eV off on average (7% of the gap). That missed our marks, but beat predicting no change between like cases. Against 24 measured levels of transition metals placed likewise, HSE06 was 0.18 eV off on average (13% of the gap). That passed our check. Against 9 measured levels in insulators, which are less surely assigned, HSE06 gave a value for 7, and was 0.54 eV off on average (8% of the insulator's calculated gap), mostly too low. That missed our marks, but beat predicting no change between like cases. Against 36 measured valence offsets at insulators, HSE06 was 0.73 eV off on average (36% of their size), mostly too low. That missed our marks, but beat predicting no change between like cases. HSE06's isotropic hyperfine couplings were a median of 22% from 9 measured ones. That missed our marks, but beat predicting no change between like cases. This stack's HSE06 barrier for electrons from Si₀.₂₅Ge₀.₇₅ into amorphous SiO₂, as a mean over its interfaces, is 0.81 eV (26%) under one laboratory's measurement. A 4×4 k-mesh moved r²SCAN's formation energies of seven defects by up to 0.03 eV (about 1%) in a stack on Si that is 12 Å wide, and a Si vacancy's by 0.18 eV (about 5%) in one of 11 Å. The search for forms had one round unless the method says two, and it can miss a lower one, above all in a glass. After one round, a harder search put some charge over 0.1 eV lower in r²SCAN in 18 of 70 random defects, by 0.55 eV on average (19% of those formation energies) and up to 1.3. After two, a third round did so in 8 of 50 others, by 0.47 eV on average (23% of those formation energies) and up to 1.0. A state with fewer than two unpaired electrons had our DFT code's light search for lower electronic states, and its standard one lowered none of 180 such states. In 139 defects, VASP's r²SCAN levels on the same structures differed by 0.02 eV on average (0.8% of the first layer's HSE06 gap).", "notes": ["In HSE06's charge 0 and −1 one of the stack's own H atoms has left its bond (Ge5–H112) to form H₂, which makes another defect. Its energy and levels include that reaction.", "The defect may have further levels in its own layer's wider gap, since a charge whose orbital lies in the bands of Si₀.₂₅Ge₀.₇₅ can't be kept on it here.", "In charge +1 it lies 0.8 Å into the amorphous SiO₂ from interface 2, relaxed Si₀.₂₅Ge₀.₇₅(001) under SiO₂."], "conventions": "Edges, levels and orbitals count from each functional's own valence edge of Si₀.₂₅Ge₀.₇₅, where that layer comes nearest to the defect. A formation energy has the Fermi level there, and exchanges atoms with H₂ molecules. Atoms keep their numbers in the clean stack. The near atoms' places count from the defect's centre, with z across the layers. Each is at its periodic image nearest that, so a bond may cross the cell's edge. An IAO charge is an atom's charge in our DFT code's intrinsic atomic orbitals. A distortion includes any shift of whole layers against each other, which so small a cell can exaggerate.", "band_edges_eV": {"HSE06": {"Si₀.₂₅Ge₀.₇₅": {"valence": 0.0, "conduction": 0.83}, "amorphous SiO₂": {"valence": -4.38, "conduction": 3.09}}, "HISS": {"Si₀.₂₅Ge₀.₇₅": {"valence": 0.0, "conduction": 1.11}, "amorphous SiO₂": {"valence": -4.93, "conduction": 3.61}}, "TASK": {"Si₀.₂₅Ge₀.₇₅": {"valence": 0.0, "conduction": 0.82}, "amorphous SiO₂": {"valence": -4.14, "conduction": 4.36}}, "r²SCAN": {"Si₀.₂₅Ge₀.₇₅": {"valence": 0.0, "conduction": 0.48}, "amorphous SiO₂": {"valence": -3.75, "conduction": 2.62}}, "G₀W₀ from HSE06, in the bulk crystal, on HSE06's scale, with no like correction to the defect's levels": {"known_error": "G₀W₀'s edges aren't shown to be better than the hybrids'. It has no vertex terms or vibrations, its gap of Si is 1.41 eV, or 26% over the 1.12 measured at room temperature, and a start from r²SCAN made seven crystals' gaps 6 to 15% narrower.", "Si₀.₂₅Ge₀.₇₅": {"valence": -0.53, "conduction": 0.48}}}, "lowest held charges as the Fermi level rises through the gap of Si₀.₂₅Ge₀.₇₅": {"HSE06": ["+1", "0", "−1"], "HISS": ["+1", "0", "−1"], "TASK": ["0", "−1"], "r²SCAN": ["0", "−1"]}, "charge_transition_levels": [{"charges": "+1/0", "eV": {"HSE06": 0.13, "HISS": 0.42, "TASK": -0.8, "r²SCAN": -0.13}, "against Si₀.₂₅Ge₀.₇₅": {"in the gap": ["HSE06", "HISS"], "under the valence edge": ["TASK", "r²SCAN"]}, "in_HSE06": {"both_charges_can_be_the_lowest": true, "mass_weighted_distortion_angstrom_root_u": 7.8, "note": "The two charges differ in their bonds, so the distortion and any relaxation energy include that rebonding, which may have a barrier.", "from the edges of Si₀.₂₅Ge₀.₇₅, eV": {"over_valence": 0.13, "under_conduction": 0.7}, "from the edges of amorphous SiO₂, eV": {"over_valence": 4.52, "under_conduction": 2.96}, "at the fixed atoms of charge +1": {"vertical_level_eV": 0.9}, "eV in a cell of twice the area": 0.14}}, {"charges": "0/−1", "eV": {"HSE06": 0.26, "HISS": 0.55, "TASK": 0.23, "r²SCAN": 0.07}, "against Si₀.₂₅Ge₀.₇₅": {"in the gap": ["HSE06", "HISS", "TASK", "r²SCAN"]}, "in_HSE06": {"both_charges_can_be_the_lowest": true, "mass_weighted_distortion_angstrom_root_u": 4.4, "from the edges of Si₀.₂₅Ge₀.₇₅, eV": {"over_valence": 0.26, "under_conduction": 0.57}, "from the edges of amorphous SiO₂, eV": {"over_valence": 4.65, "under_conduction": 2.83}, "at the fixed atoms of charge 0": {"relaxation_energy_eV": 0.51}, "at the fixed atoms of charge −1": {"vertical_level_eV": -0.19, "relaxation_energy_eV": 0.45}, "eV in a cell of twice the area": 0.36}}], "U = E(q+1) + E(q−1) − 2E(q), in eV, by q": {"0": {"HSE06": 0.13, "HISS": 0.12, "TASK": 1.04, "r²SCAN": 0.19}}, "charge_states": [{"charge": "+1", "formation_energy_eV": {"HSE06": 0.79, "HISS": 0.57, "r²SCAN": 0.97}, "in_HSE06": {"net_spin_moment_mu_B": 0, "atoms": [{"atom": "H213", "bonds_angstrom": {"Ge5": 1.526}, "iao_charge": 0.0}, {"atom": "Si4", "bonds_angstrom": {"H112": 1.522, "O111": 1.594, "O110": 1.604, "O191": 1.607}, "bond_angles_degrees": [103.6, 104.9, 105.9, 108.2, 114.2, 118.5], "iao_charge": 1.69, "iao_charge_in_the_clean_stack": 1.47}, {"atom": "Ge5", "bonds_angstrom": {"H213": 1.526, "H112": 1.872, "Ge14": 2.451, "Ge13": 2.456}, "bond_angles_degrees": [80.4, 98.8, 99.1, 110.2, 121.8, 127.5], "iao_charge": 0.36, "iao_charge_in_the_clean_stack": -0.03}], "new_bonds_angstrom": {"Si4–H112": 1.52, "Ge5–H213": 1.53}, "broken_bonds_angstrom": {"Si4–Ge5": 3.39}, "largest_move_of_a_host_atom_angstrom": {"within 5 Å": 2.2, "beyond": 0.13}, "included_correction_for_periodic_images_eV": 0.04, "near_atoms_angstrom": {"H213": [0.14, 0.13, 1.96], "O161": [-0.48, 2.53, 0.73], "O147": [2.47, -0.98, -1.96], "O202": [-2.61, 1.99, -0.58], "O192": [0.44, -0.18, -3.37], "O191": [-2.33, -2.32, 0.92], "H112": [-1.34, -1.2, 2.92], "Ge5": [-0.08, 0.07, 3.47], "Si126": [0.8, 3.21, 1.43], "O187": [-2.52, -1.87, -1.79], "Si138": [-2.03, 2.97, 0.55], "O206": [-0.72, 2.22, -2.91], "O157": [1.36, 2.25, 2.66], "O148": [1.96, 3.32, 0.33], "O170": [2.28, -3.11, -0.32], "Si142": [2.04, -0.24, -3.34], "Si140": [-0.71, 0.86, -3.81], "Si4": [-2.37, -2.26, 2.52], "O111": [-1.88, -3.59, 3.24], "O110": [-3.71, -1.76, 3.24], "Ge14": [1.29, -1.37, 4.91], "Ge13": [-1.53, 1.5, 4.83]}}, "change of HSE06's formation energy in a cell of twice the area, eV": -0.02, "higher_forms_without_the_electronic_search": {"r²SCAN": [{"eV_higher": 0.37, "net_spin_moment_mu_B": 0, "new_bonds_angstrom": {"H112–H213": 0.75}, "broken_bonds_angstrom": {"Ge5–H112": 3.12}}, {"eV_higher": 0.66, "net_spin_moment_mu_B": 0, "new_bonds_angstrom": {"O144–H213": 0.97}}]}}, {"charge": "0", "formation_energy_eV": {"HSE06": 0.92, "HISS": 0.99, "r²SCAN": 0.84}, "in_HSE06": {"net_spin_moment_mu_B": 1, "atoms": [{"atom": "H213", "bonds_angstrom": {"H112": 0.745}, "iao_charge": 0.0}, {"atom": "Ge5", "bonds_angstrom": {"Si4": 2.466, "Ge14": 2.466, "Ge13": 2.475}, "bond_angles_degrees": [102.0, 110.3, 112.0], "iao_charge": -0.07, "iao_charge_in_the_clean_stack": -0.03}, {"atom": "H112", "bonds_angstrom": {"H213": 0.745}, "iao_charge": 0.0, "iao_charge_in_the_clean_stack": -0.02}], "new_bonds_angstrom": {"H112–H213": 0.74}, "broken_bonds_angstrom": {"Ge5–H112": 3.7}, "largest_move_of_a_host_atom_angstrom": {"within 5 Å": 2.45, "beyond": 0.03}, "hirshfeld_spins": {"Ge5": 0.58}, "hyperfine_couplings_MHz": [{"atom": "Ge5", "isotope": "Ge-73", "isotropic": -168.1, "principal_values": [-225.3, -140.5, -138.6]}, {"atom": "Si4", "isotope": "Si-29", "isotropic": -61.9, "principal_values": [-73.1, -56.8, -56.0]}, {"atom": "Ge18", "isotope": "Ge-73", "isotropic": -12.2, "principal_values": [-15.9, -10.7, -10.1]}, {"atom": "Ge23", "isotope": "Ge-73", "isotropic": -9.9, "principal_values": [-14.1, -8.1, -7.7]}], "localised_orbitals": [{"eV": 0.86, "spin": "down", "filling": 0.0, "share_on_the_near_atoms": 0.47, "largest_shares": {"Ge5": 0.42}}], "included_correction_for_periodic_images_eV": 0.0, "near_atoms_angstrom": {"H213": [0.0, 0.0, 0.0], "H112": [0.37, -0.59, -0.26], "O161": [-0.48, 2.56, 0.69], "O191": [-2.22, -2.23, 0.98], "O202": [-2.61, 2.02, -0.59], "O192": [0.48, -0.16, -3.34], "O147": [2.57, -0.96, -1.97], "Ge5": [-0.5, -0.36, 3.33], "O187": [-2.51, -1.83, -1.73], "Si126": [0.8, 3.23, 1.41], "Si138": [-2.03, 2.99, 0.56], "O157": [1.4, 2.27, 2.6], "O206": [-0.69, 2.24, -2.89], "O170": [2.33, -3.09, -0.32], "O148": [1.95, 3.38, 0.29], "Si140": [-0.68, 0.87, -3.77], "Si142": [2.09, -0.22, -3.33], "Si4": [-2.15, -2.05, 2.61], "Ge14": [1.16, -1.37, 4.84], "Ge13": [-1.52, 1.37, 4.77]}}, "change of HSE06's formation energy in a cell of twice the area, eV": 0.0, "higher_forms_without_the_electronic_search": {"r²SCAN": [{"eV_higher": 0.31, "net_spin_moment_mu_B": 1, "new_bonds_angstrom": {"Si4–H112": 1.46, "Ge5–H213": 1.53}, "broken_bonds_angstrom": {"Si4–Ge5": 3.91, "Ge5–H112": 2.48}}]}}, {"charge": "−1", "formation_energy_eV": {"HSE06": 1.18, "HISS": 1.54, "r²SCAN": 0.91}, "in_HSE06": {"net_spin_moment_mu_B": 0, "atoms": [{"atom": "H213", "bonds_angstrom": {"H112": 0.746}, "iao_charge": -0.02}, {"atom": "Ge5", "bonds_angstrom": {"Si4": 2.504, "Ge14": 2.536, "Ge13": 2.554}, "bond_angles_degrees": [90.5, 100.0, 100.8], "iao_charge": -0.25, "iao_charge_in_the_clean_stack": -0.03}, {"atom": "H112", "bonds_angstrom": {"H213": 0.746}, "iao_charge": 0.01, "iao_charge_in_the_clean_stack": -0.02}], "new_bonds_angstrom": {"H112–H213": 0.75}, "broken_bonds_angstrom": {"Ge5–H112": 2.96}, "largest_move_of_a_host_atom_angstrom": {"within 5 Å": 2.12, "beyond": 0.14}, "included_correction_for_periodic_images_eV": -0.05, "near_atoms_angstrom": {"H112": [0.03, -0.3, 0.02], "H213": [0.04, -0.54, -0.69], "O161": [-0.45, 2.62, 0.67], "Ge5": [-0.34, -0.26, 2.95], "O191": [-2.24, -2.25, 1.01], "O202": [-2.6, 2.04, -0.57], "O147": [2.57, -0.97, -1.95], "O192": [0.5, -0.15, -3.33], "O187": [-2.5, -1.82, -1.71], "Si126": [0.82, 3.28, 1.42], "Si138": [-2.02, 3.01, 0.58], "O206": [-0.69, 2.24, -2.88], "O157": [1.44, 2.32, 2.59], "O170": [2.33, -3.1, -0.29], "Si140": [-0.67, 0.87, -3.76], "Si142": [2.11, -0.21, -3.3], "Si4": [-2.1, -2.01, 2.67], "O148": [1.98, 3.43, 0.3], "Ge13": [-1.45, 1.26, 4.68], "Ge14": [1.07, -1.33, 4.77]}}, "change of HSE06's formation energy in a cell of twice the area, eV": 0.09, "higher_forms_without_the_electronic_search": {"r²SCAN": [{"eV_higher": 0.38, "net_spin_moment_mu_B": 0, "new_bonds_angstrom": {"Si8–H213": 1.48}, "broken_bonds_angstrom": {"Si8–Ge11": 3.42}}, {"eV_higher": 0.62, "net_spin_moment_mu_B": 0, "new_bonds_angstrom": {"Si6–H213": 1.51}}, {"eV_higher": 0.68, "net_spin_moment_mu_B": 0, "new_bonds_angstrom": {"Si6–H213": 1.49}}, {"eV_higher": 0.76, "net_spin_moment_mu_B": 0, "new_bonds_angstrom": {"Si1–H213": 1.52}}, {"eV_higher": 0.95, "net_spin_moment_mu_B": 0, "new_bonds_angstrom": {"Si1–H213": 1.52}, "broken_bonds_angstrom": {"Si1–Si10": 2.66}}, {"eV_higher": 1.07, "net_spin_moment_mu_B": 0, "new_bonds_angstrom": {"Ge14–H213": 1.62}}, {"eV_higher": 1.36, "net_spin_moment_mu_B": 0, "new_bonds_angstrom": {"Si8–H213": 1.59, "Si136–H213": 1.82}}]}}], "agreement_of_the_functionals": {"formation_energies_of_one_sign": "3 of 3"}, "run_times": ["r²SCAN relaxation in our DFT code, 37 runs (212 to 213 atoms): 55 to 2,277 s each on 16 vCPUs (AMD EPYC, AMD EPYC 9755, Intel Xeon, Intel Xeon 6975P-C).", "search of the defect's forms with the learned potential PET-MAD, 2 runs (213 atoms): 521 to 980 s each on 16 vCPUs (AMD EPYC).", "r²SCAN single point with a search for lower states in our DFT code, 4 runs (212 to 213 atoms): 140 to 421 s each on 16 vCPUs (AMD EPYC, Intel Xeon).", "r²SCAN rough single points on the proposed forms in our DFT code, 8 runs (213 atoms): 98 to 318 s each on 16 vCPUs (AMD EPYC, AMD EPYC 9755, Intel Xeon, Intel Xeon 6975P-C).", "relaxations with a learned potential, and not DFT, 6 runs (213 atoms): 7 to 15 s each on one shared H100.", "HSE06 relaxation in our DFT code, 3 runs (212 to 213 atoms): 328 to 468 s each on 16 vCPUs (AMD EPYC).", "HSE06 single point with a search for lower states in our DFT code (212 atoms): 38 s on one H200.", "HSE06 relaxation in our DFT code, 2 runs (213 atoms): 536 to 1,164 s each on 32 vCPUs (AMD EPYC, Intel Xeon).", "HSE06 single point with a search for lower states in our DFT code, 6 runs (213 atoms): 38 to 48 s each on one H100.", "HISS single point with a search for lower states in our DFT code, 4 runs (212 to 213 atoms): 53 to 64 s each on one H100.", "TASK single point with a search for lower states in our DFT code, 3 runs (213 atoms): 13 to 15 s each on one H100.", "TASK single point with a search for lower states in our DFT code (212 atoms): 139 s on 16 vCPUs (AMD EPYC).", "r²SCAN relaxation in our DFT code (212 atoms): 12 s on one H100.", "HSE06 relaxation in our DFT code (424 atoms): 44 s on one H200.", "HSE06 relaxation in our DFT code, 3 runs (425 atoms): 40 to 84 s each on one H100."]}